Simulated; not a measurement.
{"formula": "CaRh2Ge2", "space_group": "I4/mmm", "property": "Seebeck coefficient against doping and temperature", "of": {"carriers": "holes"}, "method": {"name": "Boltzmann equation at a constant relaxation time, on r²SCAN's bands with spin–orbit coupling", "program": "The DFT code and BoltzTraP2 26.3.1", "known_error": "In our tests on six undoped semimetals at 300 K, it had the wrong sign in four, and missed the measured coefficients by 9 to 177 μV/K. In later tests with the DFT code on ScAs and WSi₂, whose bands overlap by over 1 eV, it had the right signs, and missed their small coefficients by up to 7 μV/K. Our only test on a doped crystal whose bands overlap by over 0.1 eV in r²SCAN was Cu₃SbSe₄, which is really a semiconductor, and there it missed measured coefficients by up to 340 μV/K."}, "notes": ["Each mass is that of one parabolic band with as many holes and the same conductivity or Seebeck coefficient. Those are of the holes alone, and count the undoped crystal's own among them. The Seebeck mass is null where no such band was found.", "The values without an axis are for grains of all orientations side by side.", "While one sign of carrier conducts, the coefficient depends on how the relaxation time changes with energy, and not on its length. The second set of values has scattering in proportion to the density of states, which in doped crystals missed measurements by more, nearly always falling short, and sometimes had the wrong sign. Among undoped semimetals it had the measured sign in CoSi, NbP, NbAs, TaAs and ScAs, but on r²SCAN's bands not in Fe₂VAl.", "Doping only moves the Fermi level in the static crystal's bands, which is crude at 10²¹ per cm³. Phonon drag and polarons are left out, and whether the crystal can be so doped or so heated isn't calculated."], "caution": "Some of these results are doubtful; see the notes after them.", "values": {"net_doping_per_cm3": [1e+18, 1e+19, 1e+20, 1e+21], "seebeck_coefficient_microvolt_per_K": {"300 K": [0, 0, 0, 0], "600 K": [1, 1, 1, 0], "900 K": [1, 1, 1, 1]}, "seebeck_coefficient_with_scattering_by_density_of_states_microvolt_per_K": {"300 K": [7, 7, 7, 3], "600 K": [10, 10, 10, 5], "900 K": [13, 13, 12, 6]}, "seebeck_coefficient_by_axis_microvolt_per_K": {"a": {"300 K": [-2, -2, -2, -1], "600 K": [-3, -3, -3, -2], "900 K": [-3, -3, -3, -2]}, "c": {"300 K": [2, 2, 2, 1], "600 K": [4, 4, 4, 3], "900 K": [6, 6, 6, 4]}}, "conductivity_over_relaxation_time_1e18_per_ohm_m_s": {"300 K": [390, 390, 390, 390], "600 K": [390, 390, 390, 390], "900 K": [390, 390, 390, 390]}, "conductivity_over_relaxation_time_by_axis_1e18_per_ohm_m_s": {"a": {"300 K": [300, 300, 300, 300], "600 K": [300, 300, 300, 300], "900 K": [300, 300, 300, 300]}, "c": {"300 K": [560, 560, 560, 570], "600 K": [560, 560, 560, 560], "900 K": [550, 550, 550, 560]}}, "undoped_seebeck_coefficient_microvolt_per_K": {"300 K": 0, "600 K": 1, "900 K": 1}, "undoped_seebeck_coefficient_with_scattering_by_density_of_states_microvolt_per_K": {"300 K": 7, "600 K": 10, "900 K": 13}, "undoped_seebeck_coefficient_by_axis_microvolt_per_K": {"a": {"300 K": -2, "600 K": -3, "900 K": -3}, "c": {"300 K": 2, "600 K": 4, "900 K": 6}}, "undoped_conductivity_over_relaxation_time_1e18_per_ohm_m_s": {"300 K": 390, "600 K": 390, "900 K": 390}, "undoped_conductivity_over_relaxation_time_by_axis_1e18_per_ohm_m_s": {"a": {"300 K": 300, "600 K": 300, "900 K": 300}, "c": {"300 K": 560, "600 K": 560, "900 K": 550}}, "undoped_carriers_of_each_sign_per_cm3": {"300 K": 5.1e+21, "600 K": 5.2e+21, "900 K": 5.2e+21}, "fermi_level_below_the_valence_band_top_eV": {"300 K": [0.9, 0.9, 0.91, 0.97], "600 K": [0.91, 0.91, 0.91, 0.97], "900 K": [0.91, 0.91, 0.92, 0.97]}, "conductivity_mass_in_electron_masses": {"300 K": [0.61, 0.61, 0.61, 0.64], "600 K": [0.62, 0.62, 0.62, 0.64], "900 K": [0.63, 0.63, 0.63, 0.65]}, "seebeck_mass_in_electron_masses": {"300 K": [0.49, 0.49, 0.48, null], "600 K": [0.51, 0.51, 0.5, 0.43], "900 K": [0.55, 0.55, 0.54, 0.48]}, "highest_power_factor_over_relaxation_time_1e10_W_per_m_K2_s": {"300 K": 0.0051, "600 K": 0.017, "900 K": 0.085}, "doping_at_that_power_factor_per_cm3": {"300 K": 5e+20, "600 K": 1e+17, "900 K": 1e+17}, "seebeck_coefficient_at_that_power_factor_microvolt_per_K": {"300 K": 0, "600 K": 1, "900 K": 1}, "overlap_of_these_bands_eV": 2.04}, "structure": {"cell": {"a": 4.143, "c": 10.41}, "sites": [["Ca", "2a", 0, 0, 0], ["Rh", "4d", 0, 0.5, 0.25], ["Ge", "4e", 0, 0, 0.3733]], "relaxed_in": "r²SCAN", "starting_structure": "a calculated one from the Materials Project"}, "ground_state": {"method": "r²SCAN", "program": "dft", "energy_above_hull_meV_per_atom": 0, "magnetic_order": "none"}, "notes_on_the_results": {"notes": ["The undoped crystal's own electrons and holes change the coefficient by 10 μV/K or more up to 10²¹ per cm³ at 300 K, up to 10²¹ at 600 K and up to 10²¹ at 900 K, and the second set's often at heavier doping and lower temperature too. Those values hang on the overlap, and on giving electrons and holes the same relaxation time. HSE06 gives these bands no gap.", "The bands have an overlap of 2.04 eV, against an overlap of 2.01 eV without spin–orbit coupling. A narrow gap or an overlap can change much with the method, and these results with it.", "Within 0.3 eV of their top, the valence bands have maxima at a point near k = (0.39, 0, 0.99) (4 valleys). Here k is in the reciprocal axes of the conventional cell. Valleys with a barrier of under 15 meV between them count as one.", "BoltzTraP2 interpolated the bands from 832 k-points that symmetry leaves distinct, and misses further points in and around the overlap by about 4 meV.", "If the real crystal has a gap, even HSE06 may leave it too narrow or closed, since the structure was relaxed without one, which can move the bonds that set it.", "The undoped values hang on the overlap, and the coefficient above all on the assumption that electrons and holes have the same relaxation time.", "The highest power factor is sought among the dopings of 10¹⁷ to 10²¹ per cm³ that give the coefficient the carriers' own sign, and leave the Fermi level within 0.5 eV of the overlap. At 600 and 900 K it is still rising at one of those limits. At 300, 600 and 900 K its coefficient is under 100 μV/K in size, so the carriers' own conduction of heat would leave a poor thermoelectric."]}, "run_times": {"this_property": ["r²SCAN+SOC single point with band energies, 4 runs (5 atoms, 576 k-points): from 10 s (bands at 60 k-points) to 25 s (bands at 265 k-points) on 16 vCPUs (AMD EPYC), summing to 72 s.", "BoltzTraP2, band interpolation and Boltzmann transport (5 atoms, 9 bands, 832 irreducible k-points): 41 s on 4 vCPUs (AMD EPYC).", "BoltzTraP2, band interpolation and search for valleys (5 atoms, 9 bands, 832 irreducible k-points): 33 s on 4 vCPUs (AMD EPYC).", "Together these used 24 vCPU-minutes."]}}